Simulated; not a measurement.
{"formula": "Ca3SnO", "space_group": "Pm-3m", "property": "point defect", "of": {"defect": "O vacancy"}, "method": {"name": "r²SCAN supercell at one k-point, searched from several starting structures in PBEsol, corrected for its size, and set against HSE06's band edges", "program": "VASP 6.6.1, with our DFT code for the band edges and the permittivity, and pydefect 0.10.1 for the correction", "known_error": "Seven anion vacancies' levels were 0.6 eV from measured ones on average; formation energies were 0.5 eV off for Schottky and Frenkel pairs, nearly all in halides, and a like calculation of neutral oxygen vacancies was 0.8 eV off."}, "notes": ["O₂ is taken as no richer than at 1000 K and 1 bar, and all else is at 0 K.", "The values leave out spin–orbit coupling.", "The remaining notes are on the crystal's structure and ground state.", "With spin–orbit coupling a gap in r²SCAN is usually too narrow, so it needn't be nearer the real one than the gap without."], "caution": "Some of these results are doubtful; see the notes after them.", "structure": {"cell": {"a": 4.817}, "sites": [["Ca", "3c", 0, 0.5, 0.5], ["Sn", "1a", 0, 0, 0], ["O", "1b", 0.5, 0.5, 0.5]], "relaxed_in": "r²SCAN", "starting_structure": "a measured one from the Crystallography Open Database"}, "values": {"host_band_gap_eV": 0.37, "stable_charges": [0], "further_charges_may_be_stable": true, "transition_levels": [], "formation_energy_with_fermi_level_at_valence_band_top_eV": {"+1": 0.39, "0": 0.38}, "formation_energy_with_fermi_level_in_mid_gap_eV": 0.38, "growth_for_these_energies": {"favours_the_defect": "most", "chemical_potentials_from_elements_at_0_K_eV": {"O": -6.74}, "in_equilibrium_with": ["elemental Ca", "solid Ca₂Sn from the Materials Project"]}, "opposite_growth": {"chemical_potentials_from_elements_at_0_K_eV": {"O": -5.34}, "in_equilibrium_with": ["solid CaO from the Materials Project", "solid CaSn from the Materials Project"], "adds_to_formation_energy_eV": 1.4}}, "ground_state": {"method": "r²SCAN", "program": "our DFT code", "energy_above_hull_meV_per_atom": 0, "magnetic_order": "none"}, "notes_on_the_results": {"notes": ["Charges from +2 to 0 were calculated, in a supercell of 50 atoms whose images lie 10.8 Å apart. There, at one mean-value k-point, away from Γ, VASP relaxed five defect structures with PBEsol, and then, with r²SCAN, the best at each charge that the defect held. A relaxation stops, often at its first step in the second functional, once it is predicted to gain under 4 meV more in the first or 8 meV in the second, and that gain is counted. One that runs out of steps may have up to 50 meV left. The size correction (after Kumagai and Oba) uses a static permittivity of 26, from our DFT code's perturbation theory with r²SCAN. That functional gives this crystal a direct gap of only 0.14 eV, so the permittivity is a rough one, from a coarse k-mesh that avoids the points of high symmetry.", "Aligned by the mean electrostatic potential, HSE06's valence-band top lies 0.14 eV below r²SCAN's, and its conduction-band bottom 0.09 eV above r²SCAN's, whose gap is 0.14 eV with the supercell's settings. Unless it is said below, a deep level stays put while those edges move, so its depth changes by that edge's shift.", "The defect is neutral at every Fermi level, with no level in the gap. No positive state was found to be stable in the gap (though the crossing (+1/0) lies only 0.02 eV inside the valence band).", "At a charge of 0, its 6 nearest Ca (at first 2.41 Å away) move about 0.1 Å outwards.", "No run was made at a negative charge, since the search stops where PBEsol shows no level of the defect's own for more electrons, so such a state isn't ruled out.", "With the Fermi level at the valence-band top, the formation energy is 1.57 eV at a charge of +2. By these runs that charge is never stable, and in a larger cell the defect may not keep it.", "The remaining notes are on the crystal's structure and ground state.", "In r²SCAN, a gap as narrow as this crystal's is often half the real one, or less."]}, "run_times": {"this_property": ["Our DFT code, HSE06 single point (5 atoms, 128 k-points): 9 s on 16 vCPUs (AMD EPYC).", "Our DFT code, HSE06 single point with band energies, 4 runs (5 atoms, 128 k-points, bands at 2 k-points): 16 to 19 s each on 16 vCPUs (AMD EPYC), summing to 69 s.", "Our DFT code, r²SCAN single point with band energies (5 atoms, 256 k-points, bands at 4 k-points): 5 s on 4 vCPUs (AMD EPYC).", "Our DFT code, r²SCAN DFPT permittivity and Born charges with their ground state (5 atoms, 5×5×5 k-mesh): 31 s on 4 vCPUs (AMD EPYC).", "Our DFT code, r²SCAN DFPT Γ-point phonons with their ground state (5 atoms, 5×5×5 k-mesh): 1.7 min on 4 vCPUs (AMD EPYC).", "pydefect, finite-size charge corrections, 5 runs: 2 to 3 s each on 4 vCPUs (AMD EPYC), summing to 11 s.", "Its runs, timed or not, include those on the perfect crystal, and any on an element, but not those behind its hull of competing phases."]}}